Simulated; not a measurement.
{"material": "amorphous SiO₂/largely crystalline HfO₂ with an oxide layer of 75% Ac and 25% Lu", "family": "dipole layers between amorphous silica and largely crystalline hafnia", "design": {"dopant": "Ac", "codopant": "Lu", "share": 25}, "added_cations_1e14_per_cm2": {"Ac": 5.44, "Lu": 1.81}, "method": "Learned potentials made this structure. NEP89 quenched the two films, and PET-MAD relaxed them, and then, with every mass set to 25 u, melted the middle of the stack at 5000 K, held it at 3200 K for 4.5 ps, cooled it to 1400 K in 9 ps and then to 100 K, and relaxed it. r²SCAN at 500 eV (PAW, Γ point, dipole correction) then relaxed it for up to 12 steps, towards 0.12 eV/Å. Atoms tagged 0 stayed where the potentials put them, and those tagged 2 moved as one body. The undoped stacks' and crystalline oxides' values were calculated beforehand in the DFT code, with the same PAW files. A threshold shift is the vacuum step of a blank, which is the same stack with a layer of HfO₂, less this stack's.", "check_against_measurements": "This method missed its check: for six elements, differences between mean shifts were 0.32 V off, where 0.25 was allowed and predicting no change gives 0.44. That supports a large change's direction, and not its size. The other quantities are unchecked. No measured shift was compared for Ac. No measured shift was compared for Lu.", "limits": "There is no silicon channel, gate metal or fixed charge, and the layer was put at the interface by hand. The potentials have no explicit long-range electrostatics. PET-MAD's energies favour large dipoles more than r²SCAN's do, so it probably exaggerates differences between layers. The slab's free faces can set its gap. The melt's height is fixed by an assumed volume for each oxide, which the added thickness mostly repeats.", "note": "This is one small glass. Its step scatters from glass to glass by 0.6 to 1.2 V, depending on the layer, so only the mean of many is a prediction. A state's shares are as the DFT code divides it among the atoms, and another division would give other shares.", "zero_of_the_shifts": "The blank only adds HfO₂ to HfO₂, which should shift nothing, yet its vacuum step lies 0.26 ± 0.05 V from that of the stack with no layer, for an unknown cause. So the zero of these shifts is unsure by about that much, and those from the blank were mostly more negative than the measured ones.", "threshold_shift_of_all_cells_V": {"mean": -0.499, "standard_error": 0.071, "cells": 128, "mean_from_the_stack_with_no_layer": -0.234}, "r2SCAN": {"vacuum_step_hafnia_less_silica_eV": -1.029, "slab_gap_eV": 4.318, "highest_filled_state_shares": {"O": 0.93, "Si": 0.01, "Hf": 0.01, "Lu": 0.02, "Ac": 0.02}, "lowest_empty_state_shares": {"O": 0.47, "Si": 0.01, "Hf": 0.5, "Lu": 0.0, "Ac": 0.02}, "threshold_shift_V": 0.002, "largest_force_left_eV_per_angstrom": 0.102, "dopants": {"Ac": {"effective_coordination_number": 6.01, "oxygen_bond_angstrom": 2.559, "share_of_its_oxygens_on_Si": 0.39, "share_of_its_oxygens_on_Hf": 0.61}, "Lu": {"effective_coordination_number": 4.99, "oxygen_bond_angstrom": 2.183, "share_of_its_oxygens_on_Si": 0.44, "share_of_its_oxygens_on_Hf": 0.56}}, "Si_O_Si_bridges": 42, "oxygens_on_one_Si": 12, "O_O_bonds": 0}, "structure_from_the_learned_potentials": {"cell_angstrom": [10.5, 10.5, 29.0], "elements": "O Si O Si O O O O O O Si O Si O O O O Si O Si O O O Si O O Si O O O O Si Si Si O O Si O Si O O O O O O O Si Si Si O Si O Si Si O Si O O O O Si O Si Si O O O O O O Si O O Hf O O O O O O O Hf O O Hf O O Hf Hf Hf Hf O O O O O Hf O O O O O Hf O Hf Hf Hf O Hf O Hf Hf O O O Hf O Hf Hf O O O O Hf O O O O O O Hf O O Hf O O Hf O O Hf Hf O O O O O O Lu O O Ac Lu O O Ac Ac O Ac Ac O O Ac O O", "tags": "10001100010110110101101110011001111100011100111000100111100001000000010011211212221112221112221121211221212112211211211221221222211222112112221111111111111111111111", "positions_angstrom": [[1.544, 3.551, 9.928], [8.499, 0.38, 6.497], [6.005, 5.307, 8.089], [9.253, 5.872, 7.032], [6.8, 6.435, 15.489], [6.83, 3.513, 10.101], [2.183, 1.842, 8.278], [8.112, 10.235, 7.94], [0.698, 2.908, 6.358], [6.388, 8.954, 9.368], [9.8, 2.844, 7.205], [0.137, 7.448, 10.559], [1.018, 2.131, 9.37], [5.594, 0.103, 7.471], [3.15, 3.903, 12.03], [8.572, 1.713, 11.22], [1.512, 9.627, 7.947], [6.559, 8.269, 10.803], [10.091, 1.973, 8.541], [9.258, 6.724, 9.911], [4.274, 4.084, 9.66], [7.318, 10.379, 5.485], [6.527, 0.978, 9.791], [5.304, 6.524, 14.758], [6.171, 1.958, 12.219], [7.854, 5.862, 6.2], [1.434, 7.113, 6.183], [0.588, 9.209, 14.323], [2.83, 8.409, 9.881], [1.994, 0.681, 5.917], [9.397, 4.352, 7.571], [0.895, 0.289, 14.197], [10.051, 1.797, 11.828], [2.905, 4.271, 10.496], [0.794, 5.695, 12.331], [5.128, 7.504, 11.069], [5.011, 2.874, 6.282], [5.503, 6.865, 5.982], [4.252, 7.87, 5.99], [7.972, 7.364, 10.695], [2.535, 7.534, 12.153], [0.666, 1.32, 10.747], [9.069, 6.907, 8.296], [4.816, 9.271, 5.274], [6.951, 9.207, 12.057], [4.08, 6.017, 15.748], [9.859, 4.898, 12.048], [2.5, 8.381, 8.338], [2.096, 2.129, 6.673], [8.59, 2.023, 6.475], [3.708, 8.334, 11.256], [5.71, 4.23, 5.701], [5.738, 3.947, 8.966], [1.485, 6.702, 11.215], [9.431, 5.199, 10.493], [7.017, 2.052, 10.861], [5.093, 8.007, 14.243], [1.685, 7.072, 7.802], [0.053, 6.23, 6.064], [9.991, 10.393, 6.191], [1.025, 9.971, 6.416], [8.856, 5.589, 13.077], [6.66, 10.376, 8.653], [6.28, 5.552, 6.488], [3.852, 8.416, 7.457], [5.303, 1.534, 5.4], [3.381, 3.003, 6.248], [5.571, 2.79, 7.827], [1.128, 8.597, 5.588], [10.227, 3.339, 12.35], [5.718, 0.02, 5.848], [2.946, 6.941, 5.497], [2.958, 0.866, 17.772], [9.497, 9.834, 19.222], [6.209, 9.629, 21.906], [6.066, 8.344, 17.882], [7.513, 9.592, 15.033], [6.206, 4.382, 21.907], [7.987, 2.952, 19.79], [7.959, 4.056, 23.718], [7.958, 9.307, 23.719], [4.456, 5.496, 22.201], [9.942, 4.414, 19.075], [1.024, 5.903, 20.222], [10.015, 2.417, 19.773], [9.707, 9.63, 21.903], [0.965, 1.614, 23.666], [7.957, 0.245, 22.193], [2.861, 1.464, 15.801], [2.802, 1.638, 19.587], [7.971, 4.415, 18.34], [9.71, 1.655, 21.712], [4.459, 1.614, 23.665], [2.705, 4.383, 21.908], [7.891, 5.687, 20.102], [7.939, 0.324, 20.119], [4.459, 0.244, 22.194], [6.282, 0.549, 17.833], [0.956, 4.054, 23.726], [7.59, 3.315, 14.751], [6.582, 3.08, 17.707], [6.208, 6.906, 21.716], [2.707, 8.16, 23.298], [6.419, 5.721, 18.125], [2.707, 2.907, 23.293], [0.741, 4.337, 17.346], [9.708, 2.909, 23.294], [5.181, 5.386, 13.59], [7.661, 8.192, 16.437], [0.953, 9.307, 23.72], [0.958, 5.494, 22.2], [9.731, 6.604, 19.574], [2.016, 5.878, 17.898], [2.71, 1.66, 21.706], [9.156, 9.317, 17.28], [2.558, 7.051, 19.528], [4.453, 4.054, 23.722], [6.434, 7.114, 19.534], [4.562, 9.89, 17.849], [9.711, 4.379, 21.907], [7.95, 1.617, 23.663], [0.798, 0.543, 20.076], [0.964, 6.866, 23.67], [0.956, 0.246, 22.193], [0.444, 8.208, 19.072], [2.712, 6.91, 21.714], [2.706, 9.634, 21.911], [9.707, 6.906, 21.716], [7.959, 6.866, 23.671], [2.269, 3.393, 16.388], [6.309, 1.733, 19.445], [6.206, 1.656, 21.707], [4.459, 9.303, 23.719], [6.208, 8.158, 23.298], [9.171, 7.447, 15.229], [4.449, 2.813, 19.454], [9.708, 8.162, 23.295], [4.409, 6.227, 19.817], [4.504, 0.256, 19.91], [6.206, 2.908, 23.291], [7.96, 5.496, 22.198], [4.458, 6.863, 23.675], [2.428, 0.72, 13.897], [9.279, 3.717, 16.776], [3.151, 8.483, 18.293], [1.417, 2.974, 18.988], [0.553, 5.43, 15.583], [8.756, 5.221, 15.205], [3.983, 9.771, 11.799], [4.3, 2.645, 14.896], [8.98, 8.502, 13.177], [5.856, 3.426, 13.683], [0.701, 1.062, 15.618], [9.565, 1.236, 18.278], [2.62, 4.751, 14.133], [5.204, 10.249, 13.649], [9.084, 6.35, 17.602], [8.237, 1.451, 16.263], [4.435, 4.514, 17.678], [4.2, 10.355, 15.92], [8.261, 8.164, 19.638], [0.749, 7.88, 16.489], [10.214, 0.763, 13.092], [2.405, 5.819, 10.252]]}, "structure_after_r2SCAN": {"cell_angstrom": [10.5, 10.5, 29.0], "elements": "O Si O Si O O O O O O Si O Si O O O O Si O Si O O O Si O O Si O O O O Si Si Si O O Si O Si O O O O O O O Si Si Si O Si O Si Si O Si O O O O Si O Si Si O O O O O O Si O O Hf O O O O O O O Hf O O Hf O O Hf Hf Hf Hf O O O O O Hf O O O O O Hf O Hf Hf Hf O Hf O Hf Hf O O O Hf O Hf Hf O O O O Hf O O O O O O Hf O O Hf O O Hf O O Hf Hf O O O O O O Lu O O Ac Lu O O Ac Ac O Ac Ac O O Ac O O", "tags": "10001100010110110101101110011001111100011100111000100111100001000000010011211212221112221112221121211221212112211211211221221222211222112112221111111111111111111111", "positions_angstrom": [[1.616, 3.502, 10.014], [8.499, 0.38, 6.497], [6.005, 5.307, 8.089], [9.253, 5.872, 7.032], [6.609, 6.801, 15.533], [6.869, 3.533, 10.054], [2.183, 1.842, 8.278], [8.112, 10.235, 7.94], [0.698, 2.908, 6.358], [6.345, 8.961, 9.342], [9.8, 2.844, 7.205], [0.131, 7.499, 10.509], [1.026, 2.134, 9.394], [5.594, 0.103, 7.471], [3.285, 4.07, 12.094], [8.528, 1.719, 11.254], [1.512, 9.627, 7.947], [6.509, 8.332, 10.809], [10.091, 1.973, 8.541], [9.228, 6.788, 9.915], [4.29, 4.093, 9.67], [7.318, 10.379, 5.485], [6.538, 0.989, 9.786], [5.124, 6.873, 14.798], [6.101, 2.132, 12.187], [7.854, 5.862, 6.2], [1.434, 7.113, 6.183], [0.68, 9.307, 14.16], [2.787, 8.37, 9.885], [1.994, 0.681, 5.917], [9.397, 4.352, 7.571], [0.93, 0.403, 14.171], [10.006, 1.888, 11.849], [2.947, 4.309, 10.551], [0.757, 5.741, 12.26], [5.101, 7.532, 11.065], [5.011, 2.874, 6.282], [5.503, 6.865, 5.982], [4.252, 7.87, 5.99], [7.96, 7.474, 10.686], [2.526, 7.519, 12.144], [0.602, 1.346, 10.77], [9.069, 6.907, 8.296], [4.816, 9.271, 5.274], [6.854, 9.325, 12.02], [3.895, 6.372, 15.776], [9.79, 5.006, 12.045], [2.5, 8.381, 8.338], [2.096, 2.129, 6.673], [8.59, 2.023, 6.475], [3.683, 8.359, 11.267], [5.71, 4.23, 5.701], [5.738, 3.947, 8.966], [1.478, 6.738, 11.154], [9.363, 5.264, 10.484], [6.991, 2.089, 10.859], [4.893, 8.359, 14.307], [1.685, 7.072, 7.802], [0.053, 6.23, 6.064], [9.991, 10.393, 6.191], [1.025, 9.971, 6.416], [8.824, 5.768, 13.052], [6.66, 10.376, 8.653], [6.28, 5.552, 6.488], [3.852, 8.416, 7.457], [5.303, 1.534, 5.4], [3.381, 3.003, 6.248], [5.571, 2.79, 7.827], [1.128, 8.597, 5.588], [10.128, 3.44, 12.333], [5.718, 0.02, 5.848], [2.946, 6.941, 5.497], [2.925, 1.459, 17.802], [9.238, 10.31, 19.191], [6.016, 10.199, 21.958], [5.872, 8.823, 17.9], [7.245, 10.094, 15.035], [6.014, 4.952, 21.959], [7.798, 3.483, 19.85], [7.766, 4.626, 23.77], [7.766, 9.877, 23.771], [4.264, 6.066, 22.253], [9.763, 4.898, 19.079], [0.81, 6.443, 20.278], [9.821, 2.894, 19.774], [9.515, 10.2, 21.954], [0.772, 2.184, 23.718], [7.764, 0.815, 22.244], [2.726, 1.821, 15.798], [2.605, 2.135, 19.636], [7.778, 4.913, 18.371], [9.518, 2.225, 21.763], [4.266, 2.184, 23.717], [2.512, 4.953, 21.96], [7.702, 6.212, 20.149], [7.77, 0.876, 20.177], [4.266, 0.814, 22.245], [6.092, 1.041, 17.936], [0.763, 4.624, 23.778], [7.281, 3.764, 14.693], [6.375, 3.561, 17.775], [6.015, 7.476, 21.768], [2.514, 8.73, 23.349], [6.201, 6.188, 18.191], [2.514, 3.477, 23.345], [0.529, 4.796, 17.331], [9.515, 3.479, 23.346], [5.012, 5.763, 13.61], [7.413, 8.659, 16.363], [0.761, 9.877, 23.772], [0.765, 6.064, 22.252], [9.522, 7.126, 19.602], [1.801, 6.356, 17.935], [2.518, 2.23, 21.757], [8.846, 9.785, 17.283], [2.359, 7.545, 19.555], [4.261, 4.624, 23.773], [6.22, 7.607, 19.553], [4.4, 10.378, 17.91], [9.518, 4.949, 21.959], [7.758, 2.187, 23.715], [0.637, 1.109, 20.13], [0.771, 7.436, 23.721], [0.764, 0.816, 22.244], [0.204, 8.75, 19.093], [2.52, 7.48, 21.765], [2.514, 10.204, 21.963], [9.515, 7.476, 21.768], [7.767, 7.436, 23.723], [1.952, 3.742, 16.305], [6.113, 2.262, 19.526], [6.013, 2.226, 21.759], [4.266, 9.873, 23.771], [6.016, 8.728, 23.35], [8.92, 7.892, 15.166], [4.264, 3.329, 19.583], [9.515, 8.732, 23.347], [4.203, 6.744, 19.882], [4.312, 0.773, 20.002], [6.013, 3.478, 23.343], [7.767, 6.066, 22.25], [4.265, 7.433, 23.727], [2.379, 1.025, 13.822], [9.028, 4.199, 16.775], [2.944, 9.028, 18.398], [1.254, 3.472, 18.985], [0.339, 5.89, 15.602], [8.501, 5.613, 15.167], [3.904, 9.832, 11.713], [4.119, 3.02, 14.867], [8.961, 8.82, 13.059], [5.578, 3.764, 13.513], [0.752, 0.973, 15.691], [9.354, 1.733, 18.272], [2.467, 5.128, 14.168], [5.012, 10.56, 13.605], [8.884, 6.854, 17.652], [7.855, 1.924, 16.289], [4.203, 4.94, 17.744], [4.061, 10.744, 15.967], [8.036, 8.685, 19.685], [0.503, 8.319, 16.5], [10.171, 0.919, 13.158], [2.377, 5.816, 10.205]]}, "run_times": ["melt and quench of 2 cells with the learned potential PET-MAD, 64 runs (164 atoms): 3,224 to 7,169 s each on 4 vCPUs (AMD EPYC, Intel Xeon).", "r²SCAN relaxation, 128 runs (164 atoms): 343 to 2,541 s each on 16 vCPUs (AMD EPYC, Intel Xeon).", "HSE06 single point, 4 runs (164 atoms): 760 to 2,092 s each on 16 vCPUs (AMD EPYC, Intel Xeon)."]}